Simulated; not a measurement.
{"formula": "Nb4W5", "space_group": "I4/mmm", "property": "optical response and colour of a metal", "method": {"name": "r²SCAN", "program": "dft", "known_error": "In our tests on 21 metals, its reflectance near 633 nm missed the measured one by 4 percentage points in the median, but by 19 to 28 in copper, TiN and AuAl₂, and in an earlier test by 38 in VN."}, "notes": ["The spectrum is that of independent particles, without local fields or spin–orbit coupling. The free electrons' damping isn't calculated, but taken as 0.1 eV. The transitions between bands are smeared by 0.1 eV, and their lifetimes, which would smooth peaks and dips, are left out.", "A reflectance is a flat surface's at normal incidence, and the colour is that of its mirror reflection in daylight. They and ε are means over polarisations. The film is free-standing and has that mean ε, and the sunlight is AM1.5G. The sphere is far smaller than the wavelength, and a value for a range is a mean over photon energy.", "The lowest plasmon is taken as the first energy at which ε₁ rises through zero with an ε₂ under 2, or under 5 if that zero is sharp. The strongest peak of energy loss can lie far higher. Over 8 eV ε₁ often grazes zero, so the plasmon can be many eV wide, and another zero could have counted. Its energy hasn't been tested against measurement."], "structure": {"cell": {"a": 9.678, "c": 3.205}, "sites": [["Nb", "8i", 0.3279, 0, 0], ["W", "2a", 0, 0, 0], ["W", "8h", 0.334, 0.334, 0]], "relaxed_in": "r²SCAN", "starting_structure": "a calculated one from the Alexandria database"}, "values": {"unscreened_plasma_energy_of_free_electrons_eV": 6.83, "least_unscreened_plasma_energy_over_polarisations_eV": 6.48, "polarisation_of_plasmon_and_onset": "along c", "lowest_plasmon_eV": 14.64, "interband_onset_eV": null, "reflectance_percent": {"450 nm": 55, "550 nm": 56, "633 nm": 60, "650 nm": 60}, "permittivity_at_633_nm": {"ε1": -3.8, "ε2": 24}, "interband_ε2": {"0.5 eV": 79, "0.75 eV": 50, "1 eV": 36, "1.25 eV": 29, "1.5 eV": 26, "2 eV": 23, "3 eV": 21, "5 eV": 24}, "plasmonic_quality_−ε1/ε2_at_633_nm": 0.16, "colour_CIELAB": {"L*": 80, "a*": 2, "b*": 2, "C*": 3}, "sunlight_absorbed_by_an_opaque_piece_percent": 34, "daylight_through_a_10_nm_film_percent": 19, "width_of_hyperbolic_range_eV": 0.0, "absorption_of_a_small_sphere_in_water_um2_per_um3": {"400 to 700 nm": 12, "700 to 1350 nm": 4.1}, "mean_interband_ε2_from_800_to_2500_nm": 40}, "ground_state": {"method": "r²SCAN", "program": "dft", "energy_above_hull_meV_per_atom": 19, "magnetic_order": "none"}, "notes_on_the_results": {"notes": ["The free electrons' plasma energy is 6.83 eV (6.5 across c and 7.5 along c). The plasmon is given for light polarised along c, where the crystal conducts best. That polarisation's ε₁ first rises through zero at 2.39 eV, but with an ε₂ of 21 that is too damped to count as a plasmon. The lowest zero that is sharp, or has little loss, is the plasmon at 14.64 eV.", "Up to 8 eV, the mean ε₂ of the transitions between bands has a local peak of 24 at 5.1 eV. For light polarised along c, the ε₂ of the transitions between bands is already over 1 at 0.3 eV, the lowest energy that is looked at, so no onset is given. A clear window, in which it stays under 1 just above the plasmon, is looked for only where the plasmon lies under 5 eV.", "Between 0.5 and 5 eV, a small sphere of it in water absorbs with its most prominent peak at 3.78 eV, where its cross-section for each volume is 25 μm² per μm³ and ε is 1.2 + 14i for the polarisation that absorbs most. The sphere's plasmon needs ε₁ near −3.5 and a small ε₂.", "From 4.93 eV to 5.03 eV, ε₁ is negative for one polarisation and positive for another, and that is the widest of several such stretches. But to count as hyperbolic it has to be larger in size than ε₂ in both, and no such range is 0.05 eV wide. Within that stretch it comes nearest at 4.98 eV, where ε is −1.0 + 24i across c and 0.88 + 23i along c."]}, "run_times": {"this_property": ["r²SCAN single point with independent-particle optics (9 atoms, 648 k-points, 154 bands, k·p interpolation between the k-points): 3.0 min on 4 vCPUs (AMD EPYC)."]}}